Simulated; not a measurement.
{"formula": "C14H15NO2", "space_group": "P2_1", "property": "Bader charges", "method": {"name": "r²SCAN+rVV10, with Bader's analysis of the density", "program": "our DFT code", "known_error": "In our tests on over 100 crystals, our DFT code's and VASP's mean charges of an element differed by 0.01 e in the median, and by about 0.3 e at most, in perchlorates, where our DFT code's match a calculation with all the electrons."}, "notes": ["Sites are numbered by element in the order of the structure's list, and are given only where an element's atoms differ by 0.05 e or more.", "A Bader charge is not an oxidation state: in a salt it's usually smaller, and in an alloy it also counts how the atoms share the space.", "Our own script averages the atoms' charges, and gives any maximum of the density on a bond between two like atoms of a non-metal or metalloid to those atoms.", "The remaining notes are on the crystal's structure and ground state.", "In a crystal of molecules, the gap in r²SCAN+rVV10 was typically 35 to 45% narrower than by G₀W₀ in our tests."], "structure": {"cell": {"a": 9.255, "b": 6.027, "c": 10.285, "beta": 115.01}, "sites": [["C", "2a", 0.0111, 0, 0.355], ["C", "2a", 0.1049, 0.2131, 0.3595], ["C", "2a", 0.1587, 0.9084, 0.0722], ["C", "2a", 0.1727, 0.9818, 0.9504], ["C", "2a", 0.2254, 0.7057, 0.1376], ["C", "2a", 0.2493, 0.0499, 0.6606], ["C", "2a", 0.2548, 0.85, 0.8916], ["C", "2a", 0.2664, 0.9688, 0.5262], ["C", "2a", 0.2893, 0.8692, 0.7692], ["C", "2a", 0.3072, 0.571, 0.0818], ["C", "2a", 0.3216, 0.6451, 0.9594], ["C", "2a", 0.3728, 0.6829, 0.7656], ["C", "2a", 0.417, 0.8348, 0.5624], ["C", "2a", 0.427, 0.6286, 0.6527], ["H", "2a", 0.0534, 0.4339, 0.7531], ["H", "2a", 0.0731, 0.5278, 0.5976], ["H", "2a", 0.0717, 0.3488, 0.4122], ["H", "2a", 0.0907, 0.2698, 0.2542], ["H", "2a", 0.0935, 1.0087, 0.1167], ["H", "2a", 0.1191, 0.1379, 0.9008], ["H", "2a", 0.1284, 0.1125, 0.6303], ["H", "2a", 0.2109, 0.6538, 0.2324], ["H", "2a", 0.3298, 0.1915, 0.7036], ["H", "2a", 0.3529, 0.4959, 0.5835], ["H", "2a", 0.3564, 0.4124, 0.1298], ["H", "2a", 0.4232, 0.7887, 0.4625], ["H", "2a", 0.4629, 0.4117, 0.9096], ["H", "2a", 0.4507, 0.065, 0.3009], ["H", "2a", 0.4821, 0.4446, 0.3798], ["O", "2a", 0.1308, 0.8418, 0.4366], ["O", "2a", 0.2676, 0.1512, 0.4395], ["N", "2a", 0.3919, 0.547, 0.8796]], "relaxed_in": "r²SCAN+rVV10", "starting_structure": "a measured one from the Crystallography Open Database"}, "values": {"mean_charges_e": {"C": 0.18, "H": 0.07, "O": -1.11, "N": -1.33}, "charges_of_unlike_sites_e": {"C1": 0.47, "C2": 0.48, "C3": -0.04, "C4": -0.05, "C5": -0.05, "C6": 0.02, "C7": -0.04, "C8": 1.0, "C9": -0.01, "C10": -0.03, "C11": 0.36, "C12": 0.37, "C13": 0.04, "C14": 0.02, "H1": 0.03, "H2": 0.04, "H3": 0.03, "H4": 0.04, "H5": 0.04, "H6": 0.04, "H7": 0.03, "H8": 0.05, "H9": 0.02, "H10": 0.05, "H11": 0.06, "H12": 0.04, "H13": 0.46, "H14": 0.05, "H15": 0.02}, "mean_basin_volumes_Å3": {"C": 9.0, "H": 6.1, "O": 13.5, "N": 14.2}}, "ground_state": {"method": "r²SCAN+rVV10", "program": "our DFT code", "energy_above_hull_meV_per_atom": 168, "magnetic_order": "none"}, "notes_on_the_results": {"notes": ["The remaining notes are on the crystal's structure and ground state.", "Its volume ends 6% smaller than in the measured structure from which it began. The calculation leaves out thermal and zero-point expansion."]}, "run_times": {"this_property": ["Our DFT code, r²SCAN+rVV10 single point with Bader charges (64 atoms, 72 k-points): 44 s on 16 vCPUs (Intel Xeon)."]}}